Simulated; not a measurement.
{"capacitor": "A film of tetragonal (P4₂/nmc) HfO₂ (100), 8 cation planes thick, at the polar bulk's lattice, between O-ended RuO₂(100) electrodes", "model": "It's a periodic stack at 0 K, which starts as one domain with abrupt, coherent interfaces, though the search may move their outermost anions. One slab of the electrode joins the film's top to the next image's bottom, which shorts the capacitor. The cell's area is 78.5 Å², each plane has 6 of the film's cations, and the electrodes are strained onto it. Below, the bulk is a crystal that is held at the film's lattice in the plane, and relaxed across it. Unless a change is named, the film starts stoichiometric, with each face ending in half of a plane of O, one for each outermost cation. The face's indices are those of the fluorite's cube, and the fourfold axis lies in the plane, along the polar bulk's long axis. Polarisation is counted from the cubic fluorite's, with every O kept between its two planes of cations.", "method": "Plane-wave PAW DFT in VASP 6.6.1 at 520 eV, with 2 irreducible k-points, Gaussian smearing of 0.15 eV and no spin. For each face the learned potential PET-MAD proposed structures, from a basin-hopping search of the registry and the outermost atoms' places, at one orientation of the electrode. Where it found several low ones, they were ranked by three DFT steps each, in a film of 6 cation planes whose middle was held as in the bulk. The whole stack's atoms and its third cell vector were then relaxed in r²SCAN+rVV10, with PET-MAD proposing the steps. Every other method is a single point on that structure. A barrier is the distance from the Fermi level to the film's band edge, extrapolated to its outermost cations along the straight line of the electrostatic potential at its middle's atoms, whose slope is the field. In a polar (001) fluorite that line is fitted with a tail from each face, which falls to 31% a plane, so its field is the one that the middle would have without the faces' distortions. r²SCAN+rVV10's edges are those of a crystal that repeats the film's middle, on a Γ-centred mesh and without spin–orbit coupling. Each other method's edges are those, moved by its difference from r²SCAN+rVV10 in the bulk. r²SCAN+rVV10, PBEsol, LDA and RPBE, whose gaps are too small, are each self-consistent in the whole stack, as is TASK, whose gap is wider. The values with HSE06's edges keep r²SCAN+rVV10's potential and Fermi level in the stack. The polarisation is the Berry phase of the crystal that repeats the middle, and the displacement field adds the electrons' response to the film's field, by PBEsol's optical permittivity. A layer's offset is null where it lacks a fifth or more of the bulk's anions. A contact is a pair within 1.2 times the sum of its covalent radii, and isn't a bond where anions lie between two metals.", "known_errors": "These ideal interfaces miss our marks against measured ones, which are rough, oxidised and full of defects. Our 52 barriers with HSE06's edges are a mean of 0.6 eV (28%) off, counting three that we couldn't calculate as wholly wrong, and their changes between electrodes 0.47 eV (94%), with 71% of signs right. In GaN the Fermi level always came out too near the valence band, by up to 1.2 eV. In our own tests, HSE06 in the whole stack differed from its edges alone by a mean of 0.15 eV, and by up to 0.7 (25%). An electrode twice as thick moved two stacks' barriers by up to 0.07 eV (3%), and Quantum ESPRESSO matched VASP's PBEsol barriers to a mean of 0.01 eV (under 1%). These energies have no measured values to be checked against. Faces of nearly the same energy can have very different barriers, and the search can miss a lower one. Between HfO₂, Hf₀.₅Zr₀.₅O₂ and ZrO₂ on one electrode, beyond the usual shift between those films, 30% of the barriers differed by over 0.25 eV (14% of their mean), and the worst by 2.5 eV, which can reverse the change on switching. So such a difference may come from the face that was found, and not from the film or electrode.", "numerical_checks": "The relaxation took 15 DFT points, and left a largest force of 0.016 eV/Å. A single point with spin ended with moments of up to 1.22 µB, on Ru, and an energy 1.044 eV a cell lower. A finer k-mesh moves PBEsol's barriers by up to 0.007 eV (0.2% of its gap), and the voltage across the film from 0.071 to 0.071 V (by 0%). Spin moves r²SCAN+rVV10's barriers by up to 0.086 eV (1.7% of its gap), and the voltage across the film from 0.070 to 0.056 V (by 20%).", "doubts": ["In the capacitor that it's compared with, spin moves r²SCAN+rVV10's barriers by up to 0.121 eV (2.5% of its gap), and the voltage across the film from -1.713 to -1.821 V (by 6%).", "Some of these results are doubtful; see the notes after them."], "the_film's_bulk": {"lattice": "held at the film's in the plane", "atoms_in_its_cell": 12, "that_cell's_r²SCAN+rVV10_edges_A": [5.221, 5.012, 5.038], "angles_deg": [90.0, 90.0, 90.0], "gaps_eV": {"r²SCAN+rVV10": 5.2, "PBEsol": 4.57, "LDA": 4.48, "RPBE": 4.8, "TASK": 6.04, "HSE06": 6.28}, "the_polar_phase's_r²SCAN+rVV10_polarisation_across_the_film_uC_per_cm2": 54.8, "its_PBEsol_optical_permittivity": 5.0}, "the_electrodes": {"crystal": "rutile RuO₂", "face": "O-ended RuO₂(100)", "r²SCAN+rVV10_bulk_a_b_c_A": [4.474, 4.474, 3.113], "principal_strains_to_fit_the_film_percent": [-1.7, -4.4], "atomic_planes": 15, "atoms_in_its_first_plane": {"O": 6}}, "against_the_polar_film": {"about": "Both capacitors have the same atoms and the polar bulk's lattice in the plane, and each has its own lowest interfaces.", "this_film": "Its middle turned polar.", "the_polar_film": "It stays polar, with 70% of the bulk's polarisation across its middle.", "energy_over_the_polar_capacitor_meV_per_formula_unit": {"r²SCAN+rVV10": -46.0, "PBEsol": -43.0, "LDA": -44.0, "RPBE": -39.0, "the_methods_agree_in_sign": "yes", "PBEsol_on_a_finer_k-mesh": -43.0, "r²SCAN+rVV10_with_spin": -37.0}, "the_same_for_the_bulk_crystals_in_that_plane_meV_per_formula_unit": {"r²SCAN+rVV10": 90.0, "PBEsol": 83.0, "LDA": 81.0, "RPBE": 84.0}}, "the_film": {"outcome": "Its middle turned polar.", "between_the_outermost_cation_planes_A": 17.54, "barriers_at_the_bottom_and_top_eV": {"HSE06's edges on r²SCAN+rVV10's line-up": {"for_electrons": [3.46, 3.53], "for_holes": [2.59, 2.52]}, "r²SCAN+rVV10": {"for_electrons": [3.09, 3.16], "for_holes": [1.89, 1.82]}, "PBEsol": {"for_electrons": [2.59, 2.66], "for_holes": [1.76, 1.69]}, "LDA": {"for_electrons": [2.5, 2.57], "for_holes": [1.75, 1.68]}, "RPBE": {"for_electrons": [2.82, 2.89], "for_holes": [1.76, 1.69]}, "TASK": {"for_electrons": [3.71, 3.78], "for_holes": [2.1, 2.03]}, "PBEsol_on_a_finer_k-mesh": {"for_electrons": [2.6, 2.67], "for_holes": [1.75, 1.68]}, "r²SCAN+rVV10_with_spin": {"for_electrons": [3.01, 3.07], "for_holes": [1.96, 1.9]}}, "upward_field_in_the_film_MV_per_cm": {"r²SCAN+rVV10": 0.4, "PBEsol": 0.4, "LDA": 0.4, "RPBE": 0.4, "TASK": 0.4}, "r²SCAN+rVV10_in_the_middle": {"upward_polarisation_of_its_structure_at_no_field_uC_per_cm2": 0.5, "upward_displacement_field_uC_per_cm2": 0.7, "strain_across_the_film_percent": -0.3}, "r²SCAN+rVV10_cation_planes_from_the_bottom": {"height_A": [0.0, 2.39, 5.07, 7.41, 10.09, 12.43, 15.11, 17.54], "cations'_offset_above_their_layer's_anions_A": [null, -0.08, 0.09, -0.09, 0.09, -0.09, 0.06, null], "that_offset_in_the_bulk_A": [0.0, 0.0, 0.0, 0.0, 0.0, 0.0, 0.0, 0.0], "states_at_the_Fermi_level_per_eV_and_cation": [0.052, 0.0025, 0.00026, 1.6e-05, 1.9e-05, 0.00027, 0.0028, 0.052], "nearest_phase_of_each_pair_of_neighbouring_layers": ["polar in the plane", "polar in the plane", "polar in the plane", "polar in the plane", "polar in the plane", "polar in the plane", "polar in the plane"], "cations'_mean_Bader_charge_e": [2.63, 2.65, 2.65, 2.65, 2.65, 2.65, 2.65, 2.63]}, "r²SCAN+rVV10_interfaces": {"bottom": {"outermost_cations_to_the_electrode's_first_plane_A": 1.67, "that_plane's_buckling_A": 0.5, "outermost_non-metals'_heights_beyond_those_cations_A": {"O": [0.96, 0.98, 1.06, 1.1, 1.11, 1.16]}, "contacts_from_the_film_to_the_electrode": [{"pair": "O–Ru", "per_nm2": 7.6, "shortest_and_mean_A": [1.89, 1.98]}, {"pair": "Hf–O", "per_nm2": 10.2, "shortest_and_mean_A": [2.08, 2.23]}, {"pair": "Hf–Ru", "per_nm2": 15.3, "shortest_and_mean_A": [2.88, 3.34]}], "the_film_is_reconstructed_here": "Its atoms under the outermost cations lie up to 0.9 Å from the bulk's sites.", "Bader_charge_of_the_electrode's_nearer_half_e_per_nm2": -1.39, "outermost_non-metals'_mean_Bader_charges_e": {"O": -1.12}, "search": "PET-MAD relaxed 192 structures, and DFT tried 4. In J/m² over the chosen one they had 0.00, 0.00, 0.00, 0.01 in r²SCAN+rVV10, roughly, and -0.00, 0.00, 0.00, 0.00 on PET-MAD."}, "top": {"outermost_cations_to_the_electrode's_first_plane_A": 1.65, "that_plane's_buckling_A": 0.44, "outermost_non-metals'_heights_beyond_those_cations_A": {"O": [0.88, 0.96, 1.05, 1.06, 1.08, 1.1]}, "contacts_from_the_film_to_the_electrode": [{"pair": "O–Ru", "per_nm2": 7.6, "shortest_and_mean_A": [1.95, 1.98]}, {"pair": "Hf–O", "per_nm2": 10.2, "shortest_and_mean_A": [2.02, 2.24]}, {"pair": "Hf–Ru", "per_nm2": 19.1, "shortest_and_mean_A": [2.88, 3.47]}], "the_film_is_reconstructed_here": "Its atoms under the outermost cations lie up to 0.9 Å from the bulk's sites.", "Bader_charge_of_the_electrode's_nearer_half_e_per_nm2": -1.34, "outermost_non-metals'_mean_Bader_charges_e": {"O": -1.13}, "search": "PET-MAD relaxed 192 structures, and DFT tried 4. In J/m² over the chosen one they had 0.08, 0.05, 0.00, 0.06 in r²SCAN+rVV10, roughly, and -0.02, -0.00, 0.00, 0.00 on PET-MAD."}}, "r²SCAN+rVV10_structure": {"formula": "O156Hf48Ru30", "cell_A": [[5.221, 0.0, 0.0], [0.0, 15.035, 0.0], [-0.689, 1.554, 32.107]], "only_these_atoms_are_printed": "those from 0.7 Å inside the outermost cations' planes to 3.7 Å outside", "atoms_x_y_z_A": "O 2.74 5.17 -3.63; O 4.16 2.64 -3.52; O 0.97 7.46 -3.50; O 0.69 0.05 -3.44; O 4.36 10.01 -3.40; O 2.49 12.53 -3.37; Ru 1.09 5.61 -2.76; Ru 2.53 3.47 -2.71; Ru 4.60 8.19 -2.63; Ru 4.34 0.91 -2.62; Ru 2.74 10.72 -2.58; Ru 0.86 13.34 -2.57; O 4.70 6.34 -1.88; O 2.69 1.74 -1.76; O 0.87 3.93 -1.72; O 3.03 8.91 -1.65; O 4.49 14.19 -1.64; O 1.21 11.55 -1.38; O 0.08 1.61 -1.16; O 3.54 4.13 -1.11; O 3.78 11.49 -1.10; O 0.51 8.73 -1.06; O 1.76 6.14 -0.98; O 1.75 14.18 -0.96; Hf 5.19 5.19 -0.14; Hf 2.26 7.81 -0.04; Hf 5.11 10.34 -0.04; Hf 2.68 2.73 0.07; Hf 2.45 12.58 0.07; Hf 0.16 0.01 0.08; Hf 4.93 7.87 17.36; Hf 4.84 12.59 17.49; Hf 2.68 0.10 17.55; Hf 2.24 10.41 17.58; Hf 2.88 5.25 17.61; Hf 0.47 2.81 17.67; O 3.26 8.93 18.42; O 4.36 14.30 18.50; O 1.11 4.42 18.59; O 4.56 6.39 18.61; O 2.45 1.83 18.62; O 1.03 11.64 18.64; O 3.63 11.55 18.95; O 0.42 8.88 19.11; O 2.12 6.63 19.21; O 1.83 14.21 19.24; O 5.14 1.70 19.26; O 3.45 4.22 19.39; Ru 3.97 9.77 20.06; Ru 2.09 12.41 20.11; Ru 0.18 14.92 20.11; Ru 0.47 7.15 20.12; Ru 3.52 2.39 20.15; Ru 1.87 5.01 20.29; O 2.33 10.58 20.87; O 0.45 13.14 20.93; O 3.76 0.59 20.93; O 4.09 8.04 20.95; O 1.96 3.15 21.03; O 0.23 5.49 21.13"}}, "notes_on_the_results": {"doubts": ["In this stack, the film didn't keep its starting state throughout. Its middle turned polar.", "Spin moves one of its differences of energy by 0.41 eV a cell (by 19%), as is shown beside it."]}, "run_times": ["r²SCAN+rVV10 relaxation of the film's bulk crystal in VASP, 2 runs (12 atoms): 265 to 678 s each on 32 vCPUs (AMD EPYC).", "r²SCAN+rVV10, PBEsol, LDA, RPBE, TASK band edges of the film's bulk crystal in VASP, 2 runs (12 atoms): 100 to 105 s each on 32 vCPUs (AMD EPYC).", "HSE06 band edges of the film's bulk crystal in VASP, 2 runs (12 atoms): 1,671 to 2,167 s each on 32 vCPUs (AMD EPYC).", "r²SCAN+rVV10 Berry phases and PBEsol optical permittivity of the film's bulk crystal in VASP (12 atoms): 1,045 s on 32 vCPUs (AMD EPYC).", "r²SCAN+rVV10 relaxation of an electrode's bulk crystal in VASP (6 atoms): 665 s on 16 vCPUs (AMD EPYC).", "search for an interface's structure with the learned potential PET-MAD, 4 runs (162 atoms): 1,190 to 1,263 s each on 32 vCPUs (AMD EPYC).", "first relaxation of a capacitor with the learned potential PET-MAD, 16 runs (198 to 234 atoms): 17 to 53 s each on 8 vCPUs (AMD EPYC, Intel Xeon).", "r²SCAN+rVV10 relaxation of a capacitor in VASP, with steps from PET-MAD, 18 runs (198 to 234 atoms): 1,971 to 11,574 s each on 32 vCPUs (AMD EPYC, Intel Xeon).", "r²SCAN+rVV10 single point of a capacitor in VASP, with Bader charges by critic2, 2 runs (234 atoms): 2,479 to 3,818 s each on 32 vCPUs (AMD EPYC).", "PBEsol, LDA, RPBE single points of a capacitor in VASP, 2 runs (234 atoms): 1,567 to 2,416 s each on 32 vCPUs (AMD EPYC, Intel Xeon).", "PBEsol single point of a capacitor in VASP, 2 runs (234 atoms): 1,925 to 2,569 s each on 32 vCPUs (AMD EPYC).", "r²SCAN+rVV10 single point of a capacitor with spin in VASP, 2 runs (234 atoms): 4,982 to 6,064 s each on 32 vCPUs (AMD EPYC).", "TASK single point of a capacitor in VASP, 2 runs (234 atoms): 2,156 to 2,484 s each on 32 vCPUs (AMD EPYC).", "r²SCAN+rVV10 band edges and Berry phase of a crystal that repeats the film's middle in VASP, 2 runs (12 atoms): 69 to 77 s each on 32 vCPUs (AMD EPYC, Intel Xeon)."]}